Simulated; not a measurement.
{"formula": "Nb5Pt3", "space_group": "Cmmm", "property": "optical response and colour of a metal", "method": {"name": "r²SCAN", "program": "dft", "known_error": "In our tests on 21 metals, its reflectance near 633 nm missed the measured one by 4 percentage points in the median, but by 19 to 28 in copper, TiN and AuAl₂, and in an earlier test by 38 in VN."}, "notes": ["The spectrum is that of independent particles, without local fields or spin–orbit coupling. The free electrons' damping isn't calculated, but taken as 0.1 eV. The transitions between bands are smeared by 0.1 eV, and their lifetimes, which would smooth peaks and dips, are left out.", "A reflectance is a flat surface's at normal incidence, and the colour is that of its mirror reflection in daylight. They and ε are means over polarisations. The film is free-standing and has that mean ε, and the sunlight is AM1.5G. The sphere is far smaller than the wavelength, and a value for a range is a mean over photon energy.", "The lowest plasmon is taken as the first energy at which ε₁ rises through zero with an ε₂ under 2, or under 5 if that zero is sharp. The strongest peak of energy loss can lie far higher. Over 8 eV ε₁ often grazes zero, so the plasmon can be many eV wide, and another zero could have counted. Its energy hasn't been tested against measurement."], "structure": {"cell": {"a": 7, "b": 8.813, "c": 4.359}, "sites": [["Nb", "2a", 0, 0, 0], ["Nb", "4e", 0.25, 0.25, 0], ["Nb", "4j", 0, 0.2832, 0.5], ["Pt", "2b", 0.5, 0, 0], ["Pt", "4h", 0.225, 0, 0.5]], "relaxed_in": "r²SCAN", "starting_structure": "a calculated one from the Alexandria database"}, "values": {"unscreened_plasma_energy_of_free_electrons_eV": 4.39, "least_unscreened_plasma_energy_over_polarisations_eV": 3.48, "polarisation_of_plasmon_and_onset": "along a", "lowest_plasmon_eV": 13.11, "interband_onset_eV": null, "reflectance_percent": {"450 nm": 57, "550 nm": 60, "633 nm": 62, "650 nm": 63}, "permittivity_at_633_nm": {"ε1": -5.5, "ε2": 27}, "interband_ε2": {"0.5 eV": 104, "0.75 eV": 77, "1 eV": 66, "1.25 eV": 49, "1.5 eV": 38, "2 eV": 26, "3 eV": 18, "5 eV": 12}, "plasmonic_quality_−ε1/ε2_at_633_nm": 0.2, "colour_CIELAB": {"L*": 82, "a*": 0, "b*": 3, "C*": 3}, "sunlight_absorbed_by_an_opaque_piece_percent": 34, "daylight_through_a_10_nm_film_percent": 17, "width_of_hyperbolic_range_eV": 0.0, "absorption_of_a_small_sphere_in_water_um2_per_um3": {"400 to 700 nm": 12, "700 to 1350 nm": 3.2}, "mean_interband_ε2_from_800_to_2500_nm": 65}, "ground_state": {"method": "r²SCAN", "program": "dft", "energy_above_hull_meV_per_atom": 75, "magnetic_order": "none"}, "notes_on_the_results": {"notes": ["The free electrons' plasma energy is 4.39 eV (4.9 along a, 3.5 along b and 4.6 along c). The plasmon is given for light polarised along a, where the crystal conducts best. With the transitions between bands, the lowest plasmon lies at 13.11 eV, where that polarisation's ε₁ rises through zero and ε₂, with the free electrons' part, is 1.8.", "For light polarised along a, the ε₂ of the transitions between bands is already over 1 at 0.3 eV, the lowest energy that is looked at, so no onset is given. A clear window, in which it stays under 1 just above the plasmon, is looked for only where the plasmon lies under 5 eV.", "At 633 nm, depending on the polarisation, it reflects 66% along a, 59% along b and 63% along c, a contrast of 7 points.", "The absorption of a small sphere of it in water has no strong, clear peak between 0.5 and 5 eV, but rises to 44 μm² per μm³ by 5 eV. The sphere's plasmon needs ε₁ near −3.5 and a small ε₂.", "From 2.56 eV to 3.66 eV, ε₁ is negative for one polarisation and positive for another, and that is the widest of several such stretches. But to count as hyperbolic it has to be larger in size than ε₂ in both, and no such range is 0.05 eV wide. Within that stretch it comes nearest at 2.80 eV, where ε is −7.3 + 19i along a, 2.4 + 18i along b and −4.1 + 19i along c."]}, "run_times": {"this_property": ["r²SCAN single point with independent-particle optics (8 atoms, 490 k-points, 245-point k-mesh for the optics, 142 bands, k·p interpolation between the k-points): 90 s on 4 vCPUs (AMD EPYC)."]}}